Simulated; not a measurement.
{"formula": "Y5Co5Ga", "space_group": "Cmcm", "property": "core-level shift in X-ray photoemission", "of": {"line": "Co 2p", "reference": "CoTe₂, in space group 164"}, "method": {"name": "r²SCAN without spin–orbit coupling, with a core electron lifted to the Fermi level on one atom in a supercell of 132 atoms, and the valence electrons relaxed (ΔSCF). Our own script subtracts the reference crystal's result", "program": "VASP 6.6.1", "known_error": "Our only tests on magnets were ten lines of Fe, Co, Ni, NiO, Co₃Sn₂S₂, CuBi₂O₄ and VN (to which r²SCAN gives moments), of which divalent Cu's lay 1.5 eV below the measured one, and the others from 0.7 below to 0.4 above, while in ionic oxides without moments most lines were about 1 eV too high."}, "notes": ["The sites of Co are numbered as the structure lists them, and a value without a site is the mean over its atoms.", "A positive shift is a higher binding energy than the reference's. The initial-state part is from the level's depth in the ground state, and the screening part is positive where the hole is screened less well than in the reference. Satellites, vibrations and surfaces are left out.", "The level's depth is from the crystal's own cell, and the screening part from two runs of the supercell with the same settings, with the hole and without. There the hole's atom is a species of its own, and the others may have softer PAW files.", "The reference was calculated at its structure as relaxed in r²SCAN+rVV10.", "The remaining notes are on the crystal's structure and ground state.", "r²SCAN puts the magnetic metals Cr, Fe and Co too low in energy beside many of their compounds, so one that has been made can seem unstable, most of all where that element is among its competing phases.", "r²SCAN can give a metal moments that are too large, or that the real one lacks, and can choose the wrong order."], "structure": {"cell": {"a": 4.232, "b": 10.272, "c": 20.062}, "sites": [["Y", "4c", 0, 0.269, 0.25], ["Y", "8f", 0, -0.0168, 0.1547], ["Y", "8f", 0, 0.2734, 0.0662], ["Co", "4c", 0, 0.5744, 0.25], ["Co", "8f", 0, 0.3234, 0.6519], ["Co", "8f", 0, 0.4348, 0.5536], ["Ga", "4a", 0, 0, 0]], "relaxed_in": "r²SCAN", "starting_structure": "a measured one from the Crystallography Open Database"}, "values": {"binding_energy_from_the_fermi_level_eV": 778.2, "binding_energy_shift_eV": 0.14, "initial_state_part_eV": 0.5, "screening_part_eV": -0.36, "binding_energy_from_the_fermi_level_by_site_eV": {"Co1": 778.21, "Co2": 778.26, "Co3": 778.13}, "binding_energy_shift_by_site_eV": {"Co1": 0.15, "Co2": 0.2, "Co3": 0.07}, "initial_state_part_by_site_eV": {"Co1": 0.49, "Co2": 0.52, "Co3": 0.47}, "screening_part_by_site_eV": {"Co1": -0.34, "Co2": -0.32, "Co3": -0.4}, "counted_from": "the Fermi level", "reference_counted_from": "the Fermi level"}, "ground_state": {"method": "r²SCAN", "program": "our DFT code", "energy_above_hull_meV_per_atom": 51, "magnetic_order": "antiferromagnetic"}, "notes_on_the_results": {"notes": ["The spins were started in the crystal's antiferromagnetic order. The reference, CoTe₂, is calculated with no moments allowed, so any shift includes what the moments themselves do. The calculated moment on Co, if it is real, would split the line into a multiplet. That is left out, since the level is averaged over both spins, so a spectrum's tallest peak may lie elsewhere. The hole changes its atom's valence moment from 1.3 to 0.3 μB at Co1, from 1.4 to 0.4 μB at Co2 and from 1.4 to 0.3 μB at Co3. A real line then has satellites, and this is the energy of its best screened part."]}, "run_times": {"this_property": ["VASP, r²SCAN ground state with its core levels, 2 runs: 1.9 min (3 atoms, 3,600 k-points) and 3.0 h (44 atoms, 108 k-points, spin-polarised) on 16 vCPUs (AMD EPYC).", "VASP, r²SCAN ΔSCF core-level binding energy from a ground state and a core-hole run, 2 runs: 18 min (54 atoms, 25 k-points) and 5.3 h (132 atoms, 12 k-points, spin-polarised) on 16 vCPUs (AMD EPYC).", "VASP, r²SCAN ΔSCF core-level binding energy from a ground state and a core-hole run, 2 runs (132 atoms, 12 k-points, spin-polarised): 7.0 to 11 h each on 32 vCPUs (Intel Xeon).", "Together these used 710 vCPU-hours.", "Its runs, timed or not, include those on its reference."]}}